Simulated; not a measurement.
{"formula": "Sm2CoScO6", "space_group": "P2_1/c", "property": "point defect", "of": {"defect": "O vacancy", "site": ["O", "4e", 0.3322, 0.0264, 0.2398]}, "method": {"name": "DD-RSH-CAM supercell at one k-point, with the atoms held where r²SCAN left them after a search in PBEsol, and corrected for its size", "program": "VASP 6.6.1, with our DFT code for the band gap and the permittivities, and pydefect 0.10.1 for the correction", "known_error": "Seven anion vacancies' levels were 0.2 eV from measured ones on average."}, "notes": ["The host's Co may turn high-spin beside a defect, which wasn't sought, so lower states may have been missed.", "The remaining notes are on the crystal's structure and ground state.", "Sm is calculated as trivalent, with its 4f electrons held in the core, so their moment and levels are left out. Its PAW file is pslibrary's, regenerated with an added f projector that was set by agreement with VASP.", "Sm's empty 4f level may really lie below the conduction band, and narrow the gap.", "The gap in r²SCAN is usually too narrow, unless a real 4f level lies inside it."], "caution": "Some of these results are doubtful; see the notes after them.", "values": {"stable_charges": null, "transition_levels": null}, "structure": {"cell": {"a": 5.378, "b": 5.567, "c": 9.348, "beta": 124.58}, "sites": [["Sm", "4e", 0.2346, 0.0569, 0.7495], ["Co", "2a", 0, 0, 0], ["Sc", "2d", 0.5, 0, 0.5], ["O", "4e", 0.143, 0.2135, 0.4504], ["O", "4e", 0.2396, 0.6965, 0.4523], ["O", "4e", 0.3322, 0.0264, 0.2398]], "relaxed_in": "r²SCAN", "starting_structure": "a calculated one from the Alexandria database"}, "ground_state": {"method": "r²SCAN", "program": "our DFT code", "energy_above_hull_meV_per_atom": 9, "magnetic_order_without_4f_moments": "none"}, "notes_on_the_results": {"notes": ["Charges from +2 to 0 were calculated, in a supercell of 80 atoms whose images lie 10.8 Å apart. There, at one mean-value k-point, away from Γ, VASP relaxed eight defect structures with PBEsol, and then, with r²SCAN, the best at each charge that the defect held. A relaxation stops, often at its first step in the second functional, once it is predicted to gain under 4 meV more in the first or 8 meV in the second, and that gain is counted. One that runs out of steps may have up to 50 meV left. The size correction (after Kumagai and Oba) uses a static permittivity of 17.7 to 19.8 by axis. Of three sites it is on the one that is lowest at a charge of +2, by 0.01 and 0.02 eV in PBEsol. Its other charges were started only there, and on another site its levels may differ.", "VASP then ran DD-RSH-CAM on three of the defect's structures and on the perfect cell, with the atoms held. Those are the states that were stable in r²SCAN or might become so, and the hybrid hasn't tested any other charge. The valence-band top is the perfect cell's highest level, moved by r²SCAN's step from its k-point to the true top, and the gap of 6.3 eV is DD-RSH-CAM's by our DFT code. The 4f electrons of Sm are held in the core, so any band edge, level or trapping that they would bring is left out. DD-RSH-CAM's share of exact exchange falls from 100% at short range to 19% at long range, which is the inverse of the crystal's electronic permittivity, and is half way between at 0.3 Å. Where a band edge is made of d levels whose shell isn't full, DD-RSH-CAM's gap can be far too wide: by 1 to 3 eV in the monoxides from MnO to NiO (Liu et al., 2020, J. Phys.: Condens. Matter 32, 015502). In our tests it is 0.7 eV too wide in TiO₂, whose shell is empty, and in LiCoO₂, whose cobalt has no moment, it is 6.5 eV where HSE06 gives 4.2.", "Its levels in DD-RSH-CAM aren't settled, since not every run finished soundly.", "Counting from the valence-band top, the study from r²SCAN's energies, in HSE06's gap of 4.3 eV, has (+2/+1) at 1.75 eV; (+1/0) at 2.82 eV. That puts (+2/+1) 2.55 eV and (+1/0) 1.49 eV below HSE06's conduction-band bottom.", "These further numbers aren't settled. By DD-RSH-CAM's own states, at +2 and 0, (+2/0) lies 2.91 eV below the conduction-band bottom."]}, "run_times": {"this_property": ["Our DFT code, r²SCAN DFPT permittivity and Born charges with their ground state (20 atoms, 72 k-points, 288-point k-mesh for the field's response in a reduced basis): 4.9 min on 16 vCPUs (Intel Xeon).", "Our DFT code, RPA@r²SCAN dielectric matrix at one q-point with its ground state (20 atoms, 2 k-points, 961 empty bands, 150 eV screening cutoff): 20 s on 16 vCPUs (Intel Xeon).", "Our DFT code, DD-RSH-CAM single point (20 atoms, 54 k-points): 3.1 min on 16 vCPUs (Intel Xeon).", "Our DFT code, DD-RSH-CAM's screened stand-in single point with band energies (20 atoms, 54 k-points, bands at 3 k-points): 2.7 min on 16 vCPUs (Intel Xeon).", "Our DFT code, r²SCAN single point (20 atoms, 36 k-points): 12 s on 4 vCPUs (Intel Xeon).", "Our DFT code, HSE06 single point with band energies (20 atoms, 54 k-points, bands at 3 k-points): 1.9 min on 16 vCPUs (AMD EPYC).", "Our DFT code, r²SCAN single point with band energies (20 atoms, 90 k-points, bands at 4 k-points): 24 s on 4 vCPUs (Intel Xeon).", "Our DFT code, r²SCAN DFPT Γ-point phonons, permittivity and Born charges with their ground state (20 atoms, 72 k-points, 288-point k-mesh for the field's response in a reduced basis): 17 min on 16 vCPUs (Intel Xeon).", "pydefect, finite-size charge corrections, 9 runs: 2 to 3 s each on 4 vCPUs, summing to 22 s.", "Its runs, timed or not, include those on the perfect crystal, and the semilocal search for the defect's structures."]}}